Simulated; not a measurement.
{"formula": "Ba5Al", "space_group": "C2/m", "property": "magnetic ground state among collinear orders", "method": {"name": "r²SCAN", "program": "dft", "known_error": "On metals with no moment on V to Ni or in an f shell in our tests, it told rightly whether a magnet has a net moment or is an antiferromagnet in 4 of 7, gave moments to 7 of 18 that have no magnetic order, and made weak magnets' moments several times too large. Its competing phases and elements may have used any of our builds. Put on one zero, their energies agreed within 0.13 meV per atom in nine of ten, but about one magnetic run in fifty ended in another state."}, "notes": ["The moments are spins alone, and a site's is that within a sphere whose radius is about 0.4 of its atom's shortest bond.", "A label such as Ba1 counts that element's sites, in the structure's order."], "caution": "Some of these results are doubtful; see the notes after them.", "structure": {"cell": {"a": 15.326, "b": 4.379, "c": 11.033, "beta": 115.11}, "sites": [["Ba", "2a", 0, 0, 0], ["Ba", "4i", 0.3395, 0, 0.234], ["Ba", "4i", 0.3751, 0, 0.6203], ["Al", "2c", 0, 0, 0.5]], "relaxed_in": "r²SCAN", "starting_structure": "a calculated one from the Alexandria database"}, "values": {"magnetic_order": "ferromagnetic", "kind_of_order_is_decided_in_this_method": true, "net_moment_μB_per_formula_unit": 0.09, "magnetisation_T": 0.003, "site_moments_μB": {"Ba1": 0.24, "Ba3": -0.05, "Al": 0.1}, "spin_polarisation_at_fermi_level_percent": -9, "list_of_orders": [{"order": "parallel spins on Ba1", "energy_meV_per_magnetic_atom": 0}, {"order": "spins opposed in all of the Ba1–Ba1 pairs at 7.97 Å and all at 10.65 Å", "energy_meV_per_magnetic_atom": 13.5}, {"order": "spins opposed in none of the Ba1–Ba1 pairs at 7.97 Å and half at 10.65 Å", "energy_meV_per_magnetic_atom": 17.7}, {"order": "no moments", "energy_meV_per_magnetic_atom": 145}]}, "ground_state": {"method": "r²SCAN", "program": "dft", "energy_above_hull_meV_per_atom": 32}, "notes_on_the_results": {"notes": ["By their coarse meshes of k-points, the list's energies can be several meV off.", "The polarisation is averaged over about 0.1 eV, and is negative since it favours the minority spin.", "DFT often gives a metal weak moments that the real one lacks, so this one's may not be real.", "This is the lowest state found from seven collinear starts. The list's distances and energies, per magnetic atom, are from rougher runs with fewer k-points, on the structure relaxed from parallel spins. With the two compared states relaxed and with the full k-points, the best other state lies 7.9 meV per magnetic atom higher. The atoms that count as magnetic here are 1/5 of the Ba.", "The best other state, which lay at +13.5 meV per magnetic atom in the rougher runs, has relaxed into a structure that differs from the ground state's by a strain of up to 2.1% and shifts of up to 0.04 Å. A start with parallel spins that is relaxed from there falls into another state of its spins, and reaches no clearly lower form."]}}